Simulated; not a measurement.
{"fragment": "HCOO", "formula": "CHO2", "covered_by": "dmpd*, 2 in the cell, or 1.2 a nm²", "abbreviations": {"dmpd": "2,4-dimethylpentadienyl, C7H11"}, "face": "Ru(10-15)", "about": "Part of a network of reactions for the thermal atomic layer deposition of Ru on itself. The slab was cut from the crystal at rev-vdW-DF2's lattice (a = 2.711, c = 4.276 Å), and is 7.2 Å thick, with its lowest 50% of atoms held. It has narrow (0001) terraces, between steps of both close-packed sorts. In rev-vdW-DF2's tests of this slab with Cl, CO and an adatom, a finer k-mesh than the energies' moved an energy of adsorption by up to 0.01 eV (0.6%), a wider cell (where the site was the same) by 0.01 eV (0.6%), and more held layers by 0.13 eV (7.0%), where the percentages are of those energies' mean size.", "method": "Plane-wave PAW DFT in our DFT code. rev-vdW-DF2 made the structures and vibrations, from starts that learned potentials proposed, and r²SCAN+rVV10, optB88-vdW and RPBE are single points on those structures. optB88-vdW is close kin to rev-vdW-DF2, so their agreement shows little. RPBE has no dispersion, so it binds large fragments too weakly, to the slab and to each other. A star marks what is adsorbed. Energies are electronic, with no zero-point energy unless they say so. PET-MAD ran with D3 dispersion. The slab is Ru100, with its lowest 50 atoms held, in a cell of 1.69 nm² by 25 Å, with a dipole correction. Its k-mesh is 2×2 shifted for structures and 2×2 shifted for energies, which are extrapolated from a Gaussian smearing of 0.2 eV. Each energy had a search for lower electronic states. rev-vdW-DF2's also tested for a magnet, and the other methods have spin only where it found one. In a bond or a structure the slab's atoms are marked (s) and the layer's (l), and z is from the slab's highest atom under the layer alone. Atoms count as bonded within 1.22 times the sum of their covalent radii plus 0.1 Å, and hollows of different stacking aren't told apart. Wavenumbers are with the slab held still, so by the reduced mass the stretch of a bond to one of its atoms is too low, by up to about half where that atom is much the lighter. The layer is held still too, so the stretch of a heavy atom's bond to one of its light atoms can be several times too low. The layer's copies are spectators, and whatever the equation names is added to them. Every structure has that same count, which stay whole on the slab but are arranged anew, and its energy is taken against the layer alone, as its own search arranged it, which needn't be the lowest way. What is added can squeeze the spectators into the rest of a small cell, which can cost more than on a wide face at this coverage. Only a metal atom that is added, bare or in a complex, may bond to spectators, and not if one of its ligands is their like. Any other bond to one counts as another species, and so as another step. Whether such a layer would form, or last at a process's temperature, isn't tested here.", "the_layer_alone_in_rev-vdW-DF2": {"copies_by_their_bonds": {"C to 1 Ru (×3); C to 2 Ru (×2)": 1, "C to 1 Ru (×2); C to 2 Ru (×3)": 1}}, "known_errors": ["Against 9 binding energies of H, O and small molecules on Ru, Rh and Ir, derived from measurements, the mean absolute error was 0.33 eV (29% of the mean size) in rev-vdW-DF2, 0.49 (43%) in r²SCAN+rVV10, 0.33 (29%) in optB88-vdW and 0.29 (25%) in RPBE. In rev-vdW-DF2, all of them were too strong. RPBE's error is mostly that of NH₃ and two alkanes, which it binds too weakly or not at all. In rev-vdW-DF2, 7 differences between them of over 0.2 eV (0.61 on average) were 25% off, and 100% had the right sign. So rev-vdW-DF2 missed our pass mark (0.2 eV and 25%, with differences under 50% off and 85% right in sign). Trends between faces are barely tested. No measured case had a halogen, a precursor or a large ligand, or was on Mo or a compound.", "That check is of clean faces. Among spectators only two values were checked, water's binding among O on Ru and CO's barrier to burning among O on Rh (with 0.44 of a layer, against the measured 0.5), and the mean absolute error was 0.18 eV (20% of the mean size) in rev-vdW-DF2, 0.33 (37%) in r²SCAN+rVV10, 0.18 (21%) in optB88-vdW and 0.27 (30%) in RPBE. These are too few for a pass.", "A lower arrangement may exist. A fragment that is no step's reactant has seldom had such a start.", "Of 161 random states and tops on covered faces, a search twice as long from another seed found one lower by over 0.1 eV for 29 (18%), by 1.12 eV at most, and only a higher one for 25. It found one for 1 of the 2 that had none.", "In 14 random cases with no spin in the narrower cells, VASP's r²SCAN+rVV10 gave the saddles' heights over their two ends within 0.008 eV of this program's on average (1.0% of their mean size), and 0.04 eV at worst."], "search": "The learned potential PET-MAD relaxed 66 starts, and then 32 changes to the lowest. Some were set aside, as it bonded to a spectator (2 starts). Another learned potential relaxed the lowest again. DFT relaxed 4 of the proposed structures.", "reaction": "2 H2O(g) + CH4(g) → HCOO* + 3.5 H2(g)", "its_energy_eV": {"covered": {"rev-vdW-DF2": 0.11, "r²SCAN+rVV10": 0.23, "optB88-vdW": -0.12, "RPBE": 0.88, "range": "1.00 eV, 299% of their mean size (0.35 eV without RPBE)", "signs": "differ"}, "clean": {"rev-vdW-DF2": 0.05, "r²SCAN+rVV10": 0.09, "optB88-vdW": -0.08, "RPBE": 0.8}}, "rise_from_the_clean_face_eV": {"rev-vdW-DF2": 0.07, "r²SCAN+rVV10": 0.14, "optB88-vdW": -0.04, "RPBE": 0.08, "range": "0.18 eV, of values near zero (0.18 eV without RPBE)", "signs": "differ"}, "in_rev-vdW-DF2": {"bonded": "O to 1 Ru (×2)", "bonded_on_the_clean_face": "O to 1 Ru (×2)", "bonds_to_the_slab_Å": {"O1–Ru(s)": [2.09], "O4–Ru(s)": [2.09]}, "own_bonds_Å": {"O1–C2": 1.27, "C2–H3": 1.11, "C2–O4": 1.27}, "bader_charge_e": -0.63, "bader_charges_e": {"O1": -1.13, "C2": 1.57, "H3": 0.06, "O4": -1.13}, "work_function_eV": {"the_layer_alone": 4.01, "with_it": 3.97}, "wavenumbers_cm-1": "51 113 154 295 314 340 741 950 1296 1327 1494 2937", "to_the_nearest_spectators_Å": ["O1–H(l) 2.32", "C2–H(l) 3.59"], "structure_Å": "O1 0.00 0.00 1.87; C2 0.45 -1.04 2.43; H3 0.28 -1.14 3.52; O4 1.08 -1.99 1.87; Ru(s) 0.23 0.36 -0.17; Ru(s) 1.51 -2.00 -0.17; H(l) -1.34 1.84 2.31; H(l) -2.08 -3.54 1.98"}, "notes": ["Some of the clean face's values are from a cell of another width."], "run_times": ["a search for a fragment's layers with the learned potential PET-MAD (190 atoms): 2,740 s on 16 vCPUs (AMD EPYC).", "anneals by molecular dynamics, and relaxations with a learned potential, and not DFT (136 atoms): 121 s on one shared H100.", "relaxations with a learned potential, and not DFT, 2 runs (136 to 140 atoms): 1 to 2 s each on one shared H100.", "rev-vdW-DF2 relaxation of a slab in our DFT code, 8 runs (136 to 140 atoms): 329 to 714 s each on 16 vCPUs (AMD EPYC).", "rev-vdW-DF2 single point on a slab in our DFT code, with a search for lower electronic states, 3 runs (136 to 140 atoms): 202 to 995 s each on 16 vCPUs (AMD EPYC, Intel Xeon).", "a search for a fragment's poses with the learned potential PET-MAD (104 atoms): 633 s on 16 vCPUs (Intel Xeon).", "a search for a fragment's poses among spectators with the learned potential PET-MAD (140 atoms): 623 s on 16 vCPUs (Intel Xeon).", "r²SCAN+rVV10 single point on a slab in our DFT code, with a search for lower electronic states, 2 runs (136 to 140 atoms): 293 to 408 s each on 16 vCPUs (AMD EPYC).", "optB88-vdW single point on a slab in our DFT code, with a search for lower electronic states, 2 runs (136 to 140 atoms): 75 to 124 s each on 16 vCPUs (AMD EPYC, Intel Xeon).", "RPBE single point on a slab in our DFT code, with a search for lower electronic states, 2 runs (136 to 140 atoms): 82 to 159 s each on 16 vCPUs (AMD EPYC, Intel Xeon).", "rev-vdW-DF2 force constants of an adsorbate by finite differences in our DFT code (140 atoms): 3,038 s on 16 vCPUs (Intel Xeon)."]}